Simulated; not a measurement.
{"formula": "Rb2TeI6", "space_group": "Fm-3m", "property": "effective masses", "method": {"name": "r²SCAN+rVV10 without spin–orbit coupling or phonons, as the bare bands' conductivity masses, averaged over each edge's carriers at 300 K", "program": "The DFT code and BoltzTraP2 26.3.1", "known_error": "In our tests against HSE06 with spin–orbit coupling, r²SCAN's mean masses were 8% off for the electrons of 12 semiconductors and 13% off for the holes of nine, which were mostly too light."}, "notes": ["The distance to the next band is the least at one k-point, among the states within 0.1 eV of the edge.", "Spin–orbit coupling on its heavy atoms can change the masses markedly.", "Spin–orbit coupling splits a degenerate valence top, and in our tests on nine cubic crystals made the holes' density-of-states mass 1.8 times lighter.", "The remaining notes are on the crystal's structure and ground state.", "The gap of a halide in r²SCAN+rVV10 is typically 25 to 35% too narrow, by our tests.", "With spin–orbit coupling a gap in r²SCAN+rVV10 is usually too narrow, so it needn't be nearer the real one than the gap without."], "caution": "Some of these results are doubtful; see the notes after them.", "values": {"electron_mass_mₑ": 0.27, "electron_density_of_states_mass_mₑ": 0.67, "effective_density_of_conduction_states_at_300_K_per_cm3": 1.4e+19, "conduction_bottom_at": "L", "distance_to_the_next_conduction_band_eV": 1.36, "hole_mass_mₑ": 1.2, "hole_density_of_states_mass_mₑ": 6.7, "effective_density_of_valence_states_at_300_K_per_cm3": 4.3e+20, "valence_top_at": "Γ", "distance_to_the_next_valence_band_eV": 0.0}, "structure": {"cell": {"a": 11.579}, "sites": [["Rb", "8c", 0.25, 0.25, 0.25], ["Te", "4a", 0, 0, 0], ["I", "24e", 0.2535, 0, 0]], "relaxed_in": "r²SCAN+rVV10", "starting_structure": "a calculated one from the Materials Cloud three-dimensional crystals database, as copied in the data set Massive Atomic Diversity"}, "ground_state": {"method": "r²SCAN+rVV10", "program": "dft", "energy_above_hull_meV_per_atom": 11, "magnetic_order": "none"}, "notes_on_the_results": {"notes": ["Three bands meet at the valence top.", "HSE06 puts the valence top at X, so the holes' masses may differ from these.", "The remaining notes are on the crystal's structure and ground state.", "The crystal lies 11 meV per atom above another structure of this formula, one built by analogy with a form of K₂TeI₆, in space group P2_1/c.", "Another structure of this formula, one from the Materials Project in space group P4/mnc, lies 9 meV per atom below the crystal."]}, "run_times": {"this_property": ["r²SCAN+rVV10 single point with band energies (9 atoms, 3×3×3 k-mesh, bands at 10 k-points): 8 s on 4 vCPUs (AMD EPYC).", "r²SCAN+rVV10 single point with band energies, 5 runs (9 atoms, 3×3×3 k-mesh): from 10 s (bands at 209 k-points) to 24 s (bands at 320 k-points) on 16 vCPUs (AMD EPYC), summing to 79 s.", "BoltzTraP2, band interpolation and Boltzmann transport (9 atoms, 6 bands, 511 irreducible k-points): 7 s on 4 vCPUs (Intel Xeon).", "Together these used 22 vCPU-minutes."]}}